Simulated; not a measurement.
{"material": "HfO2 with Ba on 6.25% of the cation sites and compensating vacancies on 3.12% of the O sites, as a (111) film at -2% biaxial strain", "series": ["HfO2 with n Ba on cation sites and n anion vacancies, in a cell of 32 formula units, as a (111) film at -2% strain: the number n changes", "Fluorite oxides with 2 Ba on cation sites and 2 anion vacancies, in a cell of 32 formula units, as a (111) film at -2% strain: the host changes", "HfO2 with 2 X on cation sites and 2 anion vacancies, in a cell of 32 formula units, as a (111) film at -2% strain: the element X changes", "HfO2 with 2 Ba on cation sites and 2 anion vacancies, in a cell of 32 formula units, as a (111) film: the strain changes"], "method": "Plane-wave PAW DFT in our DFT code, with static nuclei, in a neutral periodic cell of 32 formula units, Hf30Ba2O62. Structures were searched with the learned potential PET-MAD, which also proposed the steps, and relaxed on r²SCAN+rVV10's forces at the k-point (¼, ¼, ¼). Values in r²SCAN, PBEsol and LDA are each relaxed again in that functional, on its own lattice, and HSE06's are single points on the r²SCAN+rVV10 structures. Energies, gaps and charges are taken on four k-points that include Γ, after a search for lower electronic states, which also tries spin in the main method, and in the others if the gap is narrow. A gap is between the last filled and the first empty level there, a defect's included. The smooth cutoff is centred at 570 eV, or 510 eV in HSE06. The film is a bulk cell with no surfaces, whose plane is held at this strain from the same composition's stress-free polar phase (positive is tensile). It can stretch and shear out of that plane. The polar phase's long axis is a, its polar and spacer layers alternate along b, and its polar axis is c. Space groups are those of the pure oxides. The starting state was tested for a plateau by relaxing its atoms further, towards 0.001 eV/Å, and then its cell if they moved, and any fall of over 0.5 meV per formula unit was kept. The reversed states and any minimum on a route weren't tested so. The cations are in one fixed quasi-random arrangement. Coordinations are Hoppe's effective ones, with their weighted bond lengths. The dopants' and vacancies' sites aren't searched again in the reversed state, so it can differ in energy. Uniform reversal is a climbing elastic band on which the rows of anions along c are held in step, as is the ions' net shift along a and b. The atoms are otherwise free. A barrier is its top over the starting state. That top wasn't tested for a second unstable direction, so a lower way may lie beside it. The polarisation is half the charge that a reversal moves along c, by Berry phases. Those phases, and the images' and the reversed state's energies, are at (¼, ¼, ¼). The steepest slope is the field along c at which the band's own path would run downhill throughout. Nothing is relaxed in a field, so it only estimates the intrinsic coercive field. Real films switch by nuclei and moving walls, at lower fields. The free path holds no atoms, and its barrier depends on the cell's size. It was searched with PET-MAD, on which its way between the saddles rests. The other methods have only the saddle that is highest in the main one.", "known_errors": ["The checks against measurements give mean differences, for r²SCAN+rVV10 unless another method is named. Our marks were set beforehand. A value's is in brackets, and changes between compositions or stresses have to be within 50% of their size, with 80% going the right way.", "The polarisation by the tetragonal route, against spontaneous ones inferred from Y-doped HfO2 films: 12% off on 3 values (mark 20%). This met our marks.", "That polarisation, against √3 times the remanent one of (111) HfO2 films with Ce, Y or Zr: 2.1 times as large on 5 values (mark 20%); the changes are 46% off; 2 of 2 go the right way. This missed our marks. A remanent value counts only the part of a film that is polar and switches.", "The steepest slope of a uniform reversal's energy against its polarisation, on the route where it's least, against the coercive fields along c of (111) HfO2 films with Ce, Y or Zr: 7.7 times as large on 5 values (mark 50%). This missed our marks. Films switch by nuclei and moving walls.", "Barriers have no measured values. Other dopants weren't checked, nor the effects of vacancies or strain.", "VASP's r²SCAN+rVV10 differs by 4% on 22 barriers (of 74 meV per formula unit on average).", "In undoped crystals, on 24 barriers (of 106 meV per formula unit on average), the differences from the RPA are 5% for r²SCAN+rVV10, 7% for r²SCAN, 5% for PBEsol, 9% for LDA and 12% for HSE06.", "The free path is searched twice, the second time harder, and the lower sound one is kept. ", "Our DFT code warns that the Berry phases' mesh is coarse, but 2×2×4 k-points changed 15 polarisations by 0.3% at most.", "Another quasi-random arrangement of the dopants changed 48 uniform barriers by 11% on average, and 37 meV per formula unit at most."], "doubts": ["Some of these results are doubtful; see the notes after them."], "starting_state": {"r²SCAN+rVV10": {"a_b_c_A": [5.239, 4.972, 5.066], "angles_deg": [88.6, 88.6, 88.6], "volume_per_cation_site_A3": 32.96, "by_element": {"Ba": {"coordination": 6.7, "bond_A": 2.583, "bader_charge_e": 1.52}, "Hf": {"coordination": 6.5, "bond_A": 2.111, "bader_charge_e": 2.71}, "O": {"coordination": 3.2, "bond_A": 2.112, "bader_charge_e": -1.36}}, "mean_anion_shifts_from_fluorite_A": {"tetragonal_along_a": 0.353, "polar_along_c": 0.31, "antipolar_along_c": 0.314}, "mean_stress_in_the_plane_GPa": -8.2}, "gap_eV": {"r²SCAN+rVV10": 4.38, "HSE06": 5.46}}, "uniform_reversal": {"by the tetragonal structure": {"motion": "The threefold oxygens go back through their fluorite sites, and the same layers end polar.", "no_band_to_a_reversed_state": "In r²SCAN+rVV10 the reversed state relaxed to a structure nearer to the tetragonal phase. It ended 0.42 Å rms from the pure tetragonal phase, with 8 atoms over 0.7 Å from its sites, and 26% of the way to the antipolar phase."}, "with the layers changing roles": {"motion": "The spacer layers turn polar as the polar ones turn into spacers. Halfway is the Pbcn structure, or the tetragonal one where the antipolar shift vanishes.", "no_band_to_a_reversed_state": "In r²SCAN+rVV10 the reversed state relaxed to a structure nearer to the tetragonal phase. It ended 0.45 Å rms from the pure tetragonal phase, with 6 atoms over 0.7 Å from its sites, and 23% of the way to the antipolar phase."}, "across the cation planes": {"motion": "The threefold oxygens go on through a plane of cations, by the Pbcm structure. That moves charge the opposite way to the other two routes.", "barrier_meV_per_formula_unit": {"r²SCAN+rVV10": 120.4, "r²SCAN": 130.4, "PBEsol": 121.1, "LDA": 119.4, "HSE06": 136.2}, "polarisation_uC_per_cm2": {"r²SCAN+rVV10": 58.5, "r²SCAN": 61.0, "PBEsol": 59.4, "LDA": 58.3}, "steepest_slope_as_a_field_there_and_back_MV_per_cm": {"r²SCAN+rVV10": [16.2, 18.7], "r²SCAN": [16.8, 20.0], "PBEsol": [16.2, 19.4], "LDA": [17.2, 20.3]}, "reversed_state's_energy_meV_per_formula_unit": {"r²SCAN+rVV10": -5.1, "r²SCAN": -3.4, "PBEsol": -3.9, "LDA": -5.5}, "r²SCAN+rVV10": {"polarisation_normal_to_the_film_uC_per_cm2": 34.8, "anions'_mean_travel_against_the_cations_A": 0.603, "effective_charge_of_an_anion_over_that_travel_e": -2.06, "images": {"charge_switched_uC_per_cm2": [0.0, 7.6, 17.7, 30.0, 44.9, 61.2, 76.8, 90.6, 101.8, 110.7, 117.1], "energy_meV_per_formula_unit": [0.0, 9.0, 40.7, 77.7, 108.6, 120.5, 108.2, 75.0, 34.6, 3.9, -5.1], "largest_force_left_eV_per_A": 0.04}}, "top": {"r²SCAN+rVV10": {"a_b_c_A": [5.242, 4.95, 5.058], "angles_deg": [88.9, 88.6, 88.8], "volume_per_cation_site_A3": 32.79, "by_element": {"Ba": {"coordination": 7.2, "bond_A": 2.626, "bader_charge_e": 1.52}, "Hf": {"coordination": 6.1, "bond_A": 2.102, "bader_charge_e": 2.7}, "O": {"coordination": 3.0, "bond_A": 2.097, "bader_charge_e": -1.36}}, "mean_anion_shifts_from_fluorite_A": {"tetragonal_along_a": 0.346, "polar_along_c": 0.621, "antipolar_along_c": 0.63}, "mean_stress_in_the_plane_GPa": -5.1}, "gap_eV": {"r²SCAN+rVV10": 4.08, "HSE06": 5.15}}}}, "lowest_free_path_found": {"search": "PET-MAD relaxed 2 paths, towards 1 reversed state. The one that was kept, by its r²SCAN+rVV10 top, began as the route across the cation planes, taken by single rows of oxygen. It has 6 high summits in PET-MAD, of which r²SCAN+rVV10 refined 1.", "barrier_meV_per_formula_unit": {"r²SCAN+rVV10": 17.0, "r²SCAN": 17.2, "PBEsol": 15.9, "LDA": 17.1, "HSE06": 13.3}, "PET-MAD": {"deepest_well_on_the_way_under_both_polar_states_meV_per_formula_unit": 32}, "r²SCAN+rVV10": {"barrier_eV_per_cell": 0.54, "barrier_over_the_lowest_uniform_one": 0.14, "rows_of_oxygen_at_the_top": {"under a fifth of the way": 5, "on their way": 3, "over four fifths of the way": 0}}, "top": {"r²SCAN+rVV10": {"a_b_c_A": [5.213, 5.002, 5.123], "angles_deg": [87.6, 88.2, 88.6], "volume_per_cation_site_A3": 33.34, "by_element": {"Ba": {"coordination": 6.8, "bond_A": 2.608, "bader_charge_e": 1.53}, "Hf": {"coordination": 6.4, "bond_A": 2.113, "bader_charge_e": 2.71}, "O": {"coordination": 3.2, "bond_A": 2.113, "bader_charge_e": -1.36}}, "mean_anion_shifts_from_fluorite_A": {"tetragonal_along_a": 0.346, "polar_along_c": 0.405, "antipolar_along_c": 0.409}, "mean_stress_in_the_plane_GPa": -4.9}, "gap_eV": {"r²SCAN+rVV10": 4.45, "HSE06": 5.55}}}, "changes": {"from": "HfO2 with Ba on 6.25% of the cation sites and compensating vacancies on 3.12% of the O sites, as a (111) film at 0% biaxial strain", "the barrier to uniform reversal across the cation planes, in meV per formula unit": {"r²SCAN+rVV10": -17.8, "r²SCAN": -16.5, "PBEsol": -15.9, "LDA": -17.1, "HSE06": -21.6, "methods_agree_on_the_sign": "yes"}, "the barrier on the lowest free path found, in meV per formula unit": {"r²SCAN+rVV10": -8.0, "r²SCAN": -12.7, "PBEsol": -10.2, "LDA": -7.4, "HSE06": -18.0, "methods_agree_on_the_sign": "yes"}, "the polarisation that reverses across the cation planes, in μC/cm²": {"r²SCAN+rVV10": -2.7, "r²SCAN": -1.9, "PBEsol": -2.2, "LDA": -2.7, "methods_agree_on_the_sign": "yes"}}, "r²SCAN+rVV10_structure_at_the_top_across_the_cation_planes": {"cell_A": [[10.483, 0.071, 0.112], [0.138, 9.898, 0.112], [0.138, 0.071, 10.115]], "fractional_positions": {"Ba": "0.9937 0.9630 0.9910; 0.2556 0.4679 0.2308", "Hf": "0.0176 0.0093 0.4802; 0.9796 0.2481 0.2326; 0.9831 0.2432 0.7349; 0.0141 0.5139 0.9831; 0.0186 0.5172 0.4889; 0.9966 0.7386 0.2437; 0.9833 0.7360 0.7160; 0.2371 0.0269 0.2444; 0.2273 0.0081 0.7361; 0.2556 0.2291 0.9705; 0.2651 0.2385 0.5006; 0.2320 0.5096 0.7275; 0.2676 0.7427 0.9602; 0.2699 0.7456 0.4765; 0.5141 0.0151 0.9756; 0.5211 0.0118 0.4761; 0.4987 0.2430 0.2251; 0.4883 0.2332 0.7215; 0.5080 0.5163 0.9894; 0.5142 0.5186 0.4848; 0.4842 0.7451 0.2350; 0.4815 0.7518 0.7273; 0.7393 0.0206 0.2315; 0.7381 0.0214 0.7253; 0.7658 0.2431 0.9664; 0.7704 0.2501 0.4731; 0.7396 0.5232 0.2253; 0.7269 0.5089 0.7293; 0.7467 0.7354 0.9655; 0.7627 0.7350 0.4813", "O": "0.1338 0.1648 0.1137; 0.1326 0.1763 0.3569; 0.1186 0.1480 0.6065; 0.1252 0.1583 0.8474; 0.0267 0.4372 0.1987; 0.1914 0.4246 0.5122; 0.0504 0.4321 0.7343; 0.1908 0.4223 0.9687; 0.1114 0.6941 0.0896; 0.1266 0.6480 0.3626; 0.1294 0.6543 0.6031; 0.1181 0.6565 0.8509; 0.0650 0.9288 0.2715; 0.2014 0.9361 0.4903; 0.0536 0.9202 0.7226; 0.2195 0.9346 0.9485; 0.3762 0.0992 0.1057; 0.3758 0.1208 0.3519; 0.3788 0.0977 0.6034; 0.3813 0.1106 0.8513; 0.4328 0.3421 0.4444; 0.3092 0.3219 0.7136; 0.4210 0.3381 0.0344; 0.3810 0.6357 0.0989; 0.3913 0.6175 0.3619; 0.3750 0.6016 0.6066; 0.3731 0.5916 0.8535; 0.3128 0.8417 0.2593; 0.4485 0.8300 0.4995; 0.3000 0.8195 0.7286; 0.4534 0.8314 0.9429; 0.6248 0.1529 0.1039; 0.6279 0.1587 0.3552; 0.6265 0.1552 0.5976; 0.6195 0.1537 0.8549; 0.5551 0.4359 0.2205; 0.6910 0.4313 0.5059; 0.5501 0.4206 0.7332; 0.6885 0.4296 0.9784; 0.6217 0.6593 0.1018; 0.6328 0.6526 0.3528; 0.6250 0.6578 0.6075; 0.6183 0.6474 0.8518; 0.5615 0.9294 0.2498; 0.7012 0.9256 0.4757; 0.5619 0.9328 0.7197; 0.6987 0.9298 0.9856; 0.8627 0.1356 0.1128; 0.8793 0.1005 0.3554; 0.8751 0.1071 0.6004; 0.8639 0.1076 0.8473; 0.7965 0.3367 0.2678; 0.9477 0.3339 0.4738; 0.8006 0.3260 0.7339; 0.9373 0.3347 0.9579; 0.8682 0.6197 0.0983; 0.8750 0.6065 0.3558; 0.8704 0.6001 0.6074; 0.8748 0.6095 0.8557; 0.8324 0.8482 0.1999; 0.9417 0.8228 0.4945; 0.8091 0.8335 0.7579"}}, "notes_on_the_results": {"doubts": ["In PET-MAD the free path passes through a structure 32 meV per formula unit below both polar states. The barrier that is given counts from the start, and the climb out of that structure is larger."]}, "run_times": ["tighter r²SCAN+rVV10 relaxations of the phases in our DFT code, 5 runs (94 atoms): 53 to 91 s each on 8 vCPUs (AMD EPYC, AMD EPYC 9755).", "one route's r²SCAN+rVV10 relaxations and elastic bands in our DFT code, with starts and steps from PET-MAD, 3 runs (94 atoms): 519 to 737 s each on 8 vCPUs (AMD EPYC 9755).", "a search for paths with PET-MAD, and its r²SCAN+rVV10 saddles in our DFT code, 2 runs (94 atoms): 620 to 974 s each on 16 vCPUs (AMD EPYC 9755).", "r²SCAN+rVV10 single points in our DFT code, with a search for lower electronic states and Bader charges (94 atoms): 1,882 s on 8 vCPUs (AMD EPYC 9755).", "the phases, bands and saddle relaxed again in r²SCAN, in our DFT code, with steps from PET-MAD (94 atoms): 884 s on 8 vCPUs (AMD EPYC 9755).", "tighter r²SCAN relaxations of the phases in our DFT code (94 atoms): 240 s on 8 vCPUs (AMD EPYC 9755).", "r²SCAN single points in our DFT code, with a search for lower electronic states (94 atoms): 793 s on 8 vCPUs (AMD EPYC 9755).", "the phases, bands and saddle relaxed again in PBEsol, in our DFT code, with steps from PET-MAD (94 atoms): 761 s on 8 vCPUs (AMD EPYC 9755).", "tighter PBEsol relaxations of the phases in our DFT code (94 atoms): 208 s on 8 vCPUs (AMD EPYC 9755).", "PBEsol single points in our DFT code, with a search for lower electronic states (94 atoms): 150 s on 8 vCPUs (AMD EPYC 9755).", "the phases, bands and saddle relaxed again in LDA, in our DFT code, with steps from PET-MAD (94 atoms): 872 s on 8 vCPUs (AMD EPYC 9755).", "tighter LDA relaxations of the phases in our DFT code (94 atoms): 133 s on 8 vCPUs (AMD EPYC 9755).", "LDA single points in our DFT code, with a search for lower electronic states (94 atoms): 124 s on 8 vCPUs (AMD EPYC 9755).", "HSE06 single points in our DFT code, with a search for lower electronic states (94 atoms): 53 s on one H100.", "r²SCAN+rVV10 single points in our DFT code, with a search for lower electronic states and Berry phases (94 atoms): 815 s on 8 vCPUs (AMD EPYC 9755).", "r²SCAN single points in our DFT code, with a search for lower electronic states and Berry phases (94 atoms): 940 s on 8 vCPUs (AMD EPYC 9755).", "PBEsol single points in our DFT code, with a search for lower electronic states and Berry phases (94 atoms): 227 s on 8 vCPUs (AMD EPYC 9755).", "LDA single points in our DFT code, with a search for lower electronic states and Berry phases (94 atoms): 223 s on 8 vCPUs (AMD EPYC 9755)."]}